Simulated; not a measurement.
{"formula": "HgSb4S8", "space_group": "C2/c", "property": "the gap and the moments in a hybrid functional", "method": {"name": "a hybrid functional, starting from the crystal as relaxed in r²SCAN+rVV10", "program": "dft", "settings": {"hybrid": "r2SCAN0"}, "run_in": "r²SCAN0", "as_run": ["The DFT code calculated the crystal as relaxed in r²SCAN+rVV10, with no atom moved, in r²SCAN0, which has 25% exact exchange at every range, with the rest of exchange and correlation from r²SCAN."], "in_general": "Bands and any moments are made self-consistent in the hybrid from the ground state's magnetic order, with atoms held and without spin–orbit coupling. The less a crystal screens, the more exact exchange it needs. In our tests against 125 nonmagnetic solids' measured gaps, HSE06 was mostly nearer where PBE0 gave under 5 eV, which averaged 0.5 too wide. PBE0 was nearer above. Beyond 6.5 eV both fell short. The DFT code gives the levels and the moments, and our own scripts find the band edges among them."}, "notes": ["The DFT code calculated the crystal as relaxed in r²SCAN+rVV10, with no atom moved, in r²SCAN0, which has 25% exact exchange at every range, with the rest of exchange and correlation from r²SCAN."], "structure": {"cell": {"a": 21.714, "b": 3.926, "c": 30.305, "beta": 104.1}, "sites": [["Hg", "4a", 0, 0, 0], ["Hg", "4e", 0, 0.5022, 0.25], ["Sb", "8f", 0.0745, 0.0202, 0.8693], ["Sb", "8f", 0.0746, 0.4828, 0.1193], ["Sb", "8f", 0.2142, 0.4727, 0.0423], ["Sb", "8f", 0.2142, 0.0449, 0.7921], ["S", "8f", 0.0387, 0.0023, 0.672], ["S", "8f", 0.0387, 0.4982, 0.4221], ["S", "8f", 0.0924, -0.0022, 0.5596], ["S", "8f", 0.0923, 0.4999, 0.3096], ["S", "8f", 0.1822, 0.4846, 0.2286], ["S", "8f", 0.1823, 0.0059, 0.9787], ["S", "8f", 0.2225, 0.0103, 0.6486], ["S", "8f", 0.2224, 0.4933, 0.8986]], "relaxed_in": "r²SCAN+rVV10", "starting_structure": "a measured one from the Crystallography Open Database"}, "values": {"band_gap_by_r²SCAN0_in_eV": 2.52}, "notes_on_the_results": {"notes": ["Band gap (r²SCAN0): 2.52 eV, indirect, from a point near k = (0.13, 0.22, 0.03) to a point near k = (0.42, 0, −0.36). The least direct gap is 2.62 eV, at a point near k = (0.15, 0, −0.15). r²SCAN+rVV10's own gap is 1.30 eV, and its least direct gap is 1.41 eV. Here k is in the reciprocal axes of the conventional cell."]}, "run_times": {"this_calculation": ["r²SCAN0 single point with band energies (52 atoms, 12 k-points, bands at 3 k-points): 1.9 min on 32 vCPUs (AMD EPYC)."]}}